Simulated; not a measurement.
{"film": "amorphous In–Ga–Zn oxide (In:Ga:Zn = 2:3:1)", "defect": "one added H", "method": "Plane-wave PAW DFT in VASP 6.6.1, with the potentials In_d, Ga_d_GW, Zn, O and H, at 450 eV, in a periodic amorphous cell of about 72 metal atoms, made self-consistent at the one k-point (¼, ¼, ¼). Each run begins with a rough one in PBEsol, which in a charged cell gives a BRMIX warning, as it starts from neutral atoms. Every run is a single point at a structure that r²SCAN relaxed in our DFT code, in a cell that a learned potential had quenched. A defect's structure is a minimum from a search about one site. It needn't be the lowest there, nor its charge the stable one. The cell has one defect for about 100 O, and a uniform background cancels any charge. Its O are matched to the perfect film's by the least movement, which also names any vacant site, and a distance from the defect is from the nearest of that site and its H. r²SCAN and LAK are meta-GGAs, and HSE06 is a screened hybrid. A quadrupole coupling, as NMR sees it, is C_Q = eQV_zz/h, where V_zz is the largest principal value in size of the electric field gradient at the nucleus, with the atoms at rest and no spin. η is that tensor's asymmetry, from 0 to 1, and near 1 the sign of C_Q means little. Q is 2.85783 for ²H, −25.58 for ¹⁷O, 772 for ¹¹⁵In, 107 for ⁷¹Ga and 122 for ⁶⁷Zn, in mb (Pyykkö, Mol. Phys. 116, 1328, 2018), the last good to 8%. The cores are frozen, so their polarisation is left out. The atoms described are any H, any hydroxyl's O, the nearest metal to any H on metal and, where electrons are trapped, the nearby metal or pair of metals whose spheres gain most s electrons in r²SCAN. Beside an H, those must also match the metals that hold the electrons in our DFT code. If that leaves no O or no metal, the most changed one is added, which is that within 4 Å whose 1s level the defect moves most, up or down. In, Ga and Zn count as bonded to O within 2.65, 2.35 and 2.5 Å, and to H within 2.45, 2.2 and 2.25, and H to O within 1.3.", "film's_making": "The film is modelled by 8 cubic, periodic and stoichiometric cells of 174 atoms, with no surface and no hydrogen of their own. A learned potential cooled each from a melt, at 10 K/ps from 1,900 to 700 K, at no pressure. r²SCAN relaxed the cells to zero pressure, though a cube keeps a shear stress of about 1 GPa, and aged them: it put a vacancy (neutral, and +2) or a proton at each O, or a hydride beside each metal atom, relaxed, undid that and relaxed again, and kept any form that was over 0.04 eV lower with no O–O or metal–metal bond. A wider search can still find lower ones. A sputtered or ALD film isn't made so, and its structure may differ.", "known_errors": "Against PySCF's r²SCAN with all electrons in 11 small molecules, the gradients at In, Ga and Zn were on average 10 to 12% too small with the usual potentials, and 2 to 4% with semicore ones, which free the next s and p shells. With either they were about 4% too small at O, and 3% too large at H. In four cells of amorphous InGaZnO₄, semicore potentials raised In's by 10%, Ga's by 9% and Zn's by 4%. No value here is corrected for that. In five defects' cells with the usual potentials, a cutoff of 600 eV or four k-points moved an element's in r²SCAN by under 1% on average. No larger cell was tried, and no second code has repeated a film.", "lab_check": "Against seven measured couplings of Zn, Ga and O in crystalline oxides and hydroxides, r²SCAN's median miss was 20%, which misses our bar of 15%, LAK's 20% and HSE06's 18%. r²SCAN's were 20 to 26% too small at three Ga, 43% at the one Zn, and up to 17% too large at three O. With semicore potentials, which we tried afterwards, its median miss was 18%. We found none at In or H, or in a film.", "series": "Quadrupole couplings: added H atoms in amorphous In–Ga–Zn oxide (In:Ga:Zn = 2:3:1)", "cell": {"name": "cell 8, site 164", "atoms_with_no_defect": "In24 Ga36 Zn12 O102", "side_Å": 12.92, "film's_density_g/cm³": 5.81}, "charge": "+1", "hydrogen_is": "a hydroxyl", "atoms_within_4_Å_of_the_defect_or_described_below,_by_their_numbers_in_this_cell,_xyz_in_Å": "H 174: 0.00 0.00 0.00; O 115: -0.33 0.71 -0.65; O 91: 0.63 -1.02 0.89; Ga 40: -0.79 -0.23 -2.19; In 17: 0.72 2.49 -0.25; In 7: -0.06 -0.30 2.67; O 89: 1.84 1.65 1.36; In 3: 2.67 -0.30 1.08; O 164: 0.24 -1.68 -2.35; In 13: 0.94 -2.72 -0.53; O 116: -3.14 0.55 0.15; O 138: -2.41 -1.05 -2.13; O 142: -1.16 3.13 0.62; O 121: 2.92 -1.86 -0.26; O 87: -0.04 1.03 -3.35; O 130: 2.72 -0.11 -2.33; Ga 57: -2.78 2.34 0.45; O 163: -2.09 -0.80 2.99; O 122: -0.28 1.65 3.34; O 107: 2.77 2.59 -1.16", "nuclei": [{"nucleus": "²H of atom 174", "is": "a hydroxyl's H", "neighbours_(and_how_many_O_each_metal_has)": "nearest O at 1.023 and 1.49 Å; its O has Ga at 1.86 Å (4 O), In at 2.11 Å (6 O)", "C_Q_MHz": {"r²SCAN": 0.143, "LAK": 0.139, "HSE06": 0.143}, "η": {"r²SCAN": 0.18, "LAK": 0.19, "HSE06": 0.18}}, {"nucleus": "¹⁷O of atom 115", "is": "a hydroxyl's O", "neighbours_(and_how_many_O_each_metal_has)": "Ga at 1.86 Å (4 O), In at 2.11 Å (6 O); H at 1.023 Å", "from_the_defect_Å": 1.02, "in_the_perfect_film": "Ga at 1.85 Å (4 O), Ga at 2.00 Å (5 O), In at 2.10 Å (6 O)", "moved_from_there_Å": 0.92, "in_the_perfect_film_in_r²SCAN": {"C_Q_MHz": 4.91, "η": 0.43}, "C_Q_MHz": {"r²SCAN": 6.04, "LAK": 5.83, "HSE06": 6.21}, "η": {"r²SCAN": 0.2, "LAK": 0.32, "HSE06": 0.17}}, {"nucleus": "¹¹⁵In of atom 7", "is": "the most changed metal within 4 Å", "neighbours": "O at 2.05, 2.07, 2.09 and 2.11 Å; nearest metal Zn at 2.83 Å", "from_the_defect_Å": 2.69, "in_the_perfect_film": "O at 2.01, 2.06, 2.08, 2.16 and 2.58 Å; nearest metal Zn at 2.79 Å", "moved_from_there_Å": 0.4, "in_the_perfect_film_in_r²SCAN": {"C_Q_MHz": -288, "η": 0.52}, "C_Q_MHz": {"r²SCAN": -221, "LAK": -219, "HSE06": -234}, "η": {"r²SCAN": 0.55, "LAK": 0.55, "HSE06": 0.56}}], "other_atoms_within_4_Å": {"columns": "the atom (and its neighbours), its distance from the defect in Å, C_Q in MHz in the perfect film in r²SCAN, the same here in r²SCAN, LAK and HSE06, and η here in r²SCAN", "rows": ["O 91 (In3) 1.49 4.44 -4.42 -4.09 -4.70 0.53", "Ga 40 (4 O) 2.34 33.6 18.9 18.9 19.6 0.51", "In 17 (6 O) 2.61 226 130 129 137 0.95", "O 89 (In2Ga) 2.82 6.12 5.32 5.04 5.52 0.59", "In 3 (5 O) 2.89 123 215 213 226 0.79", "O 164 (In2Ga) 2.90 5.29 5.12 4.84 5.32 0.21", "In 13 (6 O) 2.92 -146 -207 -205 -218 0.48", "O 116 (InGa2, was InGa2Zn) 3.19 4.19 4.99 4.71 5.13 0.74", "O 138 (Ga2Zn) 3.38 4.92 5.44 5.04 5.64 0.66", "O 142 (InGa2, was In2Ga2) 3.39 -3.09 -4.36 -4.12 4.55 0.99", "O 121 (In2GaZn) 3.47 -2.70 -2.51 -2.41 -2.61 0.45", "O 87 (Ga3) 3.51 5.54 5.97 5.61 6.14 0.32", "O 130 (Ga3) 3.58 5.40 5.37 5.06 5.56 0.29", "Ga 57 (4 O, was 5 O) 3.66 22.2 19.7 19.8 20.5 0.78", "O 163 (In2GaZn) 3.73 -1.72 -1.19 -1.02 -1.38 0.81", "O 122 (In3) 3.73 5.28 5.71 5.39 5.92 0.46", "O 107 (InGaZn2, was InGaZn) 3.96 4.00 -2.37 -2.26 -2.51 0.89"]}, "run_times": ["r²SCAN ground state, with core levels and field gradients, in VASP, 2 runs (174 to 175 atoms): 663 to 685 s each on 16 vCPUs (Intel Xeon).", "LAK ground state, with core levels and field gradients, in VASP (175 atoms): 814 s on 16 vCPUs (AMD EPYC).", "HSE06 ground state, with core levels and field gradients, in VASP (175 atoms): 3,865 s on 16 vCPUs (AMD EPYC)."]}